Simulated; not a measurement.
{"formula": "NaBe2(BO3)F2", "space_group": "C2", "property": "band gap", "method": {"name": "HSE06, without phonons or spin–orbit coupling, but for the values that name the coupling", "program": "dft"}, "structure": {"cell": {"a": 12.523, "b": 8.674, "c": 7.582, "beta": 113.76}, "sites": [["Na", "2a", 0, 0, 0], ["Na", "2a", 0, 0.3972, 0], ["Na", "2b", 0, 0.263, 0.5], ["Na", "2b", 0, 0.8555, 0.5], ["Be", "4c", 0.1805, 0.4866, 0.7985], ["Be", "4c", 0.188, 0.7652, 0.3004], ["Be", "4c", 0.2163, 0.0172, 0.8048], ["Be", "4c", 0.2237, 0.2348, 0.3047], ["B", "4c", 0.2104, 0.7539, 0.9749], ["B", "4c", 0.2258, 0.4958, 0.4844], ["O", "4c", 0.1993, 0.6751, 0.8118], ["O", "4c", 0.2048, 0.6739, 0.1268], ["O", "4c", 0.2205, 0.4139, 0.6354], ["O", "4c", 0.2244, 0.6529, 0.4859], ["O", "4c", 0.2328, 0.9099, 0.991], ["O", "4c", 0.2381, 0.4198, 0.3351], ["F", "4c", 0.0543, 0.4416, 0.7532], ["F", "4c", 0.0642, 0.8259, 0.247], ["F", "4c", 0.0888, 0.0594, 0.6938], ["F", "4c", 0.0963, 0.196, 0.1872]], "relaxed_in": "r²SCAN", "starting_structure": "a measured one from the Crystallography Open Database"}, "values": {"band_gap_eV": 7.97, "gap_type": "direct", "valence_top_at": "Γ", "conduction_bottom_at": "Γ", "least_direct_gap_eV": 7.97, "band_gap_with_spin_orbit_eV": 7.97}, "ground_state": {"method": "r²SCAN", "program": "dft", "energy_above_hull_meV_per_atom": 6, "band_gap_eV": 6.8, "magnetic_order": "none"}, "notes_on_the_results": {"notes": ["Spin–orbit coupling doesn't change the gap in r²SCAN on this structure, and so is taken not to change HSE06's."], "on_the_method": {"known_error": "In our tests on 19 crystals other than halides to which it gave over 6 eV, HSE06 missed the measured gap, mostly an edge of absorption, by 0.65 eV on average, and was usually too narrow."}}, "run_times": {"this_property": ["HSE06 single point with band energies (36 atoms, 18 k-points, bands at 5 k-points): 55 s on 16 vCPUs (AMD EPYC).", "r²SCAN+SOC single point with band energies (36 atoms, 24 k-points, with a search for the band edges over many further k-points): 91 s on 16 vCPUs (AMD EPYC).", "Together these used 39 vCPU-minutes.", "Of these, the runs added for a study of the band edges with spin–orbit coupling (methods run: r²SCAN+SOC) used 24 vCPU-minutes.", "A calculation may also rest on runs that weren't added for it."]}}